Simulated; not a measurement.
{"formula": "Mg3(BO3)2", "space_group": "Pnnm", "property": "point defect", "of": {"defect": "C on O's site", "site": ["O", "4g", 0.2508, 0.6793, 0]}, "method": {"name": "r²SCAN supercell at one k-point, searched from several starting structures in PBEsol, relaxed in VASP, given its energies by single points in our DFT code, corrected for its size, and set against HSE06's band edges", "program": "VASP 6.6.1 for the supercells' structures, with our DFT code for their energies, our DFT code for the band edges and the permittivity, and pydefect 0.10.1 for the correction", "known_error": "Twenty-four acceptors' levels were 0.26 eV from measured ones on average, and mostly too deep; formation energies were 0.5 eV off for Schottky and Frenkel pairs, nearly all in halides, and a like calculation of neutral oxygen vacancies was 0.8 eV off. All those tests but the oxygen vacancies' had VASP's energies for the supercells, and not our DFT code's. The cells weren't relaxed again in our DFT code, which would usually change the energies only slightly. A capture's relaxation and emission peak are more sensitive to that."}, "notes": ["The remaining notes are on the crystal's structure and ground state.", "The gap in r²SCAN is typically 20 to 30% too narrow, by our tests."], "values": {"host_band_gap_eV": 7.27, "stable_charges": [4, 2, 1, 0, -1, -2], "further_charges_may_be_stable": true, "transition_levels": [{"charges": "+4/+2", "above_valence_band_eV": 2.13, "below_conduction_band_eV": 5.14}, {"charges": "+2/+1", "above_valence_band_eV": 2.28, "below_conduction_band_eV": 4.99}, {"charges": "+1/0", "above_valence_band_eV": 2.28, "below_conduction_band_eV": 4.98}, {"charges": "0/-1", "above_valence_band_eV": 3.09, "below_conduction_band_eV": 4.18}, {"charges": "-1/-2", "above_valence_band_eV": 5.77, "below_conduction_band_eV": 1.5}], "formation_energy_with_fermi_level_at_valence_band_top_eV": {"+4": -4.22, "+3": -2.08, "+2": 0.04, "+1": 2.31, "0": 4.6, "-1": 7.69, "-2": 13.46}, "formation_energy_with_fermi_level_in_mid_gap_eV": 4.05, "growth_for_these_energies": {"favours_the_defect": "most", "chemical_potentials_from_elements_at_0_K_eV": {"C": 0.0, "O": -4.52}, "in_equilibrium_with": ["elemental C", "solid MgO from the Materials Project", "solid B₄C from the Materials Project"]}, "unpaired_electrons": {"+4": 0, "+2": 0, "+1": 1, "0": 0, "-1": 1, "-2": 0}}, "structure": {"cell": {"a": 4.499, "b": 5.39, "c": 8.411}, "sites": [["Mg", "2a", 0, 0, 0], ["Mg", "4f", 0, 0.5, 0.1867], ["B", "4g", 0.4539, 0.2555, 0], ["O", "4g", 0.2508, 0.6793, 0], ["O", "8h", 0.2019, 0.7044, 0.3609]], "relaxed_in": "r²SCAN", "starting_structure": "a measured one from the Crystallography Open Database"}, "ground_state": {"method": "r²SCAN", "program": "our DFT code", "energy_above_hull_meV_per_atom": 0, "magnetic_order": "none"}, "notes_on_the_results": {"notes": ["Charges from +4 to −2 were calculated, in a supercell of 88 atoms whose images lie 10.0 Å apart. There, at one mean-value k-point, away from Γ, VASP relaxed 25 defect structures with PBEsol, and then, with r²SCAN, the best at each charge that the defect held. A relaxation stops, often at its first step in the second functional, once it is predicted to gain under 4 meV more in the first or 8 meV in the second, and that gain is counted. One that runs out of steps may have up to 50 meV left. The size correction (after Kumagai and Oba) uses a static permittivity of 7.0 to 7.4 by axis. Of two sites it is on the one that is lowest at a charge of −2, by 1.55 eV in PBEsol. Its other charges were started only there, and on another site its levels may differ.", "Aligned by the mean electrostatic potential, HSE06's valence-band top lies 0.90 eV below r²SCAN's, and its conduction-band bottom 0.19 eV above r²SCAN's, whose gap is 6.18 eV with the supercell's settings. Unless it is said below, a deep level stays put while those edges move, so its depth changes by that edge's shift.", "The formation energies and levels are from single points in our DFT code with r²SCAN, at the same k-point, on the structures that VASP relaxed: the perfect cell's and the defect's at charges of +4, +3, +2, +1, 0, −1 and −2. The elements' energies are our DFT code's too, as the chemical potentials are. The structures, the spins, the orbitals that decide which states count and the relaxation that follows a capture are VASP's. So are r²SCAN's own gap and band edges above, and the energy by which the perfect crystal traps a carrier, which therefore compares only roughly with the energies here.", "The level (+4/+2) takes more than one electron at once, but there the charge +3 lies 0.01 eV higher, so near that a negative U isn't shown.", "At a charge of −2, it has 2 B at 1.46 to 1.66 Å and 3 Mg at 2.11 to 2.15 Å, where O had 1 B at 1.37 Å and 3 Mg at 2.06 to 2.16 Å, and lies 0.3 Å off the site. At a charge of −1, with one unpaired electron and 65% of the atoms' spin on one C, it has 2 B at 1.48 to 1.71 Å and 3 Mg at 2.20 to 2.26 Å, where O had 1 B at 1.37 Å and 3 Mg at 2.06 to 2.16 Å, and lies 0.3 Å off the site. At a charge of 0, it has 2 B at 1.48 to 1.70 Å and 2 Mg at 2.35 Å, where O had 1 B at 1.37 Å and 3 Mg at 2.06 to 2.16 Å (of which 1 Mg is now 2.41 Å away), and lies 0.4 Å off the site. At a charge of +1, with one unpaired electron and 62% of the atoms' spin on one C, it has 2 B at 1.52 to 2.24 Å, 1 O at 1.53 Å and 2 Mg at 2.27 Å, where O had 1 B at 1.37 Å and 3 Mg at 2.06 to 2.16 Å (of which 1 Mg is now 2.79 Å away), and lies 0.5 Å off the site, and one B atom has moved 0.7 Å off its site. At a charge of +2, it has 1 O at 1.33 Å and 1 B at 1.55 Å, where O had 1 B at 1.37 Å and 3 Mg at 2.06 to 2.16 Å (of which 3 Mg are now 2.35 to 3.21 Å away), and lies 0.9 Å off the site, and one B atom has moved 0.9 Å off its site.", "O₂ is taken as no richer than at 1000 K and 1 bar, and all else is at 0 K. With the Fermi level less than 1.05 eV above the valence-band top, or less than 0.54 eV below the conduction-band bottom, its energy is below zero, so it would form until it had pushed the Fermi level back.", "The size correction reaches 4.3 eV, so the energy at a charge of +4 and +3 is less sure. By this method, the last electron at a charge of −2 is bound hardly more deeply, if at all, than one that traps itself in the perfect crystal, which gains perhaps 1.39 eV with its self-interaction avoided. So it may belong or pass to the host, and that charge may not be stable. The charge +1 is stable by only 0.01 eV, which is within this method's error, so it may not be stable at all. Its structure at a charge of +4 isn't described here, and may differ by bonds that are broken or made. No charge more positive than +4 was calculated, though it may reach one, so a level may be missing, and the formation energy too high. Only the nearest neighbours are listed, so longer bonds may be left out. HSE06 often makes so wide a gap too narrow, by a few tenths of an eV or, in the widest, by over 2 eV, so levels may lie further from one edge or both than is given, and one just inside the true gap may be missed. The edges' error also passes into the formation energies of charged states, and of those with a shallow or localised carrier.", "With two or more holes, this defect may have a lower structure than the search found, since the atoms around it can then bond or move in more ways than were tried. So the values that this is likeliest to change aren't given, and the others are for the structures that were found."]}, "run_times": {"this_property": ["Our DFT code, r²SCAN single point (22 atoms, 48 k-points): 7 s on 4 vCPUs (AMD EPYC).", "Our DFT code, HSE06 single point with band energies (22 atoms, 32 k-points, bands at 1 k-point): 38 s on 16 vCPUs (AMD EPYC).", "Our DFT code, r²SCAN single point with band energies (22 atoms, 108 k-points, bands at 4 k-points): 11 s on 4 vCPUs (AMD EPYC).", "Our DFT code, r²SCAN DFPT Γ-point phonons, permittivity and Born charges with their ground state (22 atoms, 48 k-points, further k-points of its own for the field's response): 25 s on 16 vCPUs (AMD EPYC).", "pydefect, finite-size charge corrections, 32 runs: 2 to 3 s each on 4 vCPUs (AMD EPYC), summing to 71 s.", "Our DFT code, r²SCAN single point, 8 runs (88 atoms, 1 k-point): from 32 s (charged cell) to 85 s (spin-polarised, charged cell) on 4 vCPUs (Intel Xeon), summing to 6.5 min.", "Its runs, timed or not, include those on the perfect crystal, and any on an element, but not those behind its hull of competing phases."]}}